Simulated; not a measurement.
{"step": "Ru(C6H6)* + O* → Ru* + cyclo[CH(O)CHCHCHCHCH]*", "abbreviations": {"C6H6": "benzene, C6H6"}, "face": "Ru(0001)", "about": "Part of a network of reactions for the thermal atomic layer deposition of Ru on itself. The slab was cut from the crystal at rev-vdW-DF2's lattice (a = 2.711, c = 4.276 Å), and is 6.4 Å thick, with its lowest 50% of atoms held. In rev-vdW-DF2's tests of this slab with Cl, CO and an adatom, a finer k-mesh than the energies' moved an energy of adsorption by up to 0.01 eV (0.5%), a wider cell (where the site was the same) by 0.01 eV (0.6%), and more held layers by 0.07 eV (3.3%), where the percentages are of those energies' mean size.", "method": "Plane-wave PAW DFT in our DFT code. rev-vdW-DF2 made the structures and vibrations, from starts that learned potentials proposed, and r²SCAN+rVV10, optB88-vdW and RPBE are single points on those structures. optB88-vdW is close kin to rev-vdW-DF2, so their agreement shows little, and RPBE has no dispersion, so it binds large fragments too weakly. A star marks what is adsorbed. Each fragment is alone in its cell on a clean face, where a film that grows is crowded and rough. Energies are electronic, with no zero-point energy unless they say so. The slab is Ru64, with its lowest 32 atoms held, in a cell of 1.02 nm² by 22.5 Å, with a dipole correction. Its k-mesh is 2×2 shifted for structures and 3×3 shifted for energies, which are extrapolated from a Gaussian smearing of 0.2 eV. Each energy had a search for lower electronic states. rev-vdW-DF2's also tested for a magnet, and the other methods have spin only where it found one. Wavenumbers are with the slab held still, so by the reduced mass the stretch of a bond to one of its atoms is too low, by up to about half where that atom is much the lighter. Reactants and products are each at their lowest found, and apart, from runs that aren't among those timed here. Atoms count as bonded within 1.22 times the sum of their covalent radii plus 0.1 Å, and hollows of different stacking aren't told apart.", "search": "The learned potential PET-MAD began 64 scans, and refined the lowest. Another learned potential climbed from 32 copies of the lowest tops. DFT tried 3 of the lowest paths, and a lower one may exist. Moves between sites and conformers are taken to be faster than the step. One calculator jumped between all these structures, which is the likely cause of any warning on its trajectory's energy.", "known_errors": ["Against 15 barriers of small molecules on Ru, Rh, Ir and NiAl, derived from measurements (three are those of functionals that match molecular beams, one of them RPBE), the mean absolute error was 0.41 eV (46% of the mean size) in rev-vdW-DF2, 0.50 (55%) in r²SCAN+rVV10, 0.35 (39%) in optB88-vdW and 0.16 (18%) in RPBE. On average rev-vdW-DF2 put the 7 from the gas 0.56 eV (77%) too low, the 5 splittings on the surface 0.29 eV (31%) too low and the 3 recombinations 0.28 eV (22%) too high. In rev-vdW-DF2, 29 differences between them of over 0.2 eV (0.87 on average) were 58% off, and 86% had the right sign. So rev-vdW-DF2 missed our pass mark (0.2 eV and 25%, with differences under 50% off and 85% right in sign). RPBE met it. Trends between faces are barely tested. No measured case had a halogen, a precursor or a large ligand, or was on Mo or a silicide.", "In all 26 whole reactions that were checked against tabulated enthalpies (of metal halides, carbonyls and RuO₄), all four methods put the way from the gaseous precursor to the film too far uphill, by a mean 1.6 to 1.9 eV a molecule (47% to 57% of the mean size). Their spread doesn't show this error, and how it's shared among the steps is unknown.", "A random 162 steps were searched again on PET-MAD alone, about three times as hard and from another seed. In rev-vdW-DF2 its top was over 0.1 eV lower (about 14% of a typical barrier) in 24, and that much higher in 11. Only 10 of the lower ones were converged saddles that lead to the products, and those were at most 0.5 eV lower.", "As a test of the program alone, VASP made r²SCAN+rVV10 single points on the same structures for 1099 steps of smaller fragments without spin. Its barriers differed from our DFT code's by a mean 0.004 eV (0.6% of their mean size), and by at most 0.03."], "outcome": "The top is a saddle that was converged on DFT's forces, with a negative curvature along its mode. DFT relaxations from its two sides gave the structures before and after it. Those could stop at 0.05 eV/Å, so either may be a shelf and no true minimum. It's the highest point of a path of several stages, not all of which DFT followed.", "top_above_the_reactants_eV": {"r²SCAN+rVV10": 2.43, "optB88-vdW": 2.44, "RPBE": 3.08}, "reaction_energy_eV": {"rev-vdW-DF2": 0.93, "r²SCAN+rVV10": 1.0, "optB88-vdW": 1.06, "RPBE": 1.57, "range": "0.64 eV, 56% of their mean size (0.13 eV without RPBE)", "signs": "agree"}, "rates": {"about": "By transition-state theory, at kT/h over the highest in free energy of the top and the two sides, with no tunnelling, diffusion or count of equivalent paths. Where two fragments meet, a constant is per site, and is to be multiplied by both coverages. The adsorbate's atoms vibrate harmonically on a rigid slab, with imaginary modes and those under 50 cm⁻¹ raised to that, which understates the entropy of what is loosely bound.", "°C": [200, 300, 400], "forward": {"rev-vdW-DF2_zero_point_change_to_the_top_eV": -0.1, "rev-vdW-DF2_prefactor_over_the_top_at_300_°C_per_s": "1.1e+11", "log10_rate_constant_per_s": {"rev-vdW-DF2": [-12.3, -8.2, -5.4], "r²SCAN+rVV10": [-13.7, -9.4, -6.4], "optB88-vdW": [-13.8, -9.5, -6.5], "RPBE": [-20.6, -15.1, -11.2], "range": [8.3, 6.9, 5.8], "range_without_RPBE": [1.5, 1.3, 1.1]}}, "backward": {"rev-vdW-DF2_zero_point_change_to_the_top_eV": -0.07, "rev-vdW-DF2_prefactor_over_the_top_at_300_°C_per_s": "4.3e+12", "log10_rate_constant_per_s": {"rev-vdW-DF2": [-1.3, 1.2, 2.9], "r²SCAN+rVV10": [-2.0, 0.6, 2.4], "optB88-vdW": [-1.4, 1.1, 2.9], "RPBE": [-2.8, -0.1, 1.9], "range": [1.5, 1.3, 1.0], "range_without_RPBE": [0.7, 0.6, 0.5]}}}, "in_rev-vdW-DF2": {"apart": {"Ru(C6H6)*": "Ru to 3 Ru", "O*": "O to 3 Ru", "Ru*": "Ru to 3 Ru", "cyclo[CH(O)CHCHCHCHCH]*": "O to 1 Ru; C to 1 Ru (×5)"}, "along_the_path": {"before": {"eV_against_the_top_on_the_structures_mesh": -0.37, "parting_Ru1–C10_Å": 2.27, "forming_C12–O14_Å": 1.41, "bonded": "Ru to 3 Ru; C to 1 Ru (×5); O to 1 Ru"}, "top": {"eV_against_the_top_on_the_structures_mesh": 0.0, "parting_Ru1–C10_Å": 2.71, "forming_C12–O14_Å": 1.43, "bonded": "Ru to 3 Ru; C to 1 Ru (×5); O to 1 Ru"}, "after": {"eV_against_the_top_on_the_structures_mesh": -0.04, "parting_Ru1–C10_Å": 2.96, "forming_C12–O14_Å": 1.45, "bonded": "Ru to 3 Ru; C to 2 Ru; C to 1 Ru (×4); O to 2 Ru"}}, "at_the_top": {"bonds_to_the_slab_Å": {"Ru1–Ru(s)": [2.31, 2.38, 2.48], "C2–Ru(s)": [2.15], "C4–Ru(s)": [2.24], "C6–Ru(s)": [2.42], "C8–Ru(s)": [2.27], "C10–Ru(s)": [2.21], "O14–Ru(s)": [2.06]}, "own_bonds_Å": {"C2–C4": 1.48, "C4–C6": 1.44, "C6–C8": 1.43, "C8–C10": 1.49, "C2–C12": 1.55, "C10–C12": 1.55, "C12–O14": 1.43}, "bader_charge_e": -1.05, "bader_charges_e": {"Ru1": 0.0, "C2": -0.21, "C4": -0.12, "C6": -0.1, "C8": -0.13, "C10": -0.16, "C12": 0.52, "O14": -0.97}, "work_function_eV": {"clean": 5.3, "with_it": 4.3}, "d_band_centre_of_the_bonded_atoms_when_clean_eV": -1.46, "largest_move_of_a_slab_atom_Å": 0.24, "wavenumbers_cm-1": "66i 87 104 122 128 210 264 312 343 363 413 436 456 505 533 577 719 753 762 826 875 878 890 923 928 1003 1026 1067 1113 1169 1223 1250 1254 1313 1369 1390 2742 2798 2827 2982 3010 3068", "structure_Å": "Ru1 0.00 0.00 1.73; C2 1.95 4.79 1.90; H3 1.91 5.86 2.19; C4 3.28 4.19 2.10; H5 4.04 4.77 2.64; C6 3.33 2.75 2.24; H7 4.25 2.30 2.62; C8 2.14 1.98 2.23; H9 2.24 0.98 2.68; C10 0.77 2.56 2.17; H11 0.08 2.05 2.90; C12 0.67 4.09 2.43; H13 0.61 4.25 3.54; O14 -0.50 4.71 1.90; Ru(s) -1.41 -0.69 0.04; Ru(s) 1.55 -0.68 0.06; Ru(s) 0.13 1.92 0.16; Ru(s) 1.50 4.16 -0.12; Ru(s) 4.16 4.09 0.05; Ru(s) 2.83 1.76 0.08; Ru(s) -1.21 4.11 0.06"}}, "run_times": ["a search for a fragment's poses with the learned potential PET-MAD (77 atoms): 221 s on 16 vCPUs (AMD EPYC).", "a search for a step's saddles with the learned potential PET-MAD (78 atoms): 2,701 s on 16 vCPUs (AMD EPYC).", "rev-vdW-DF2 search for a saddle and its ends in our DFT code, with the learned potential PET-MAD choosing the steps (78 atoms): 1,348 s on 16 vCPUs (AMD EPYC).", "rev-vdW-DF2 relaxation of a slab in our DFT code (64 atoms): 29 s on 16 vCPUs (AMD EPYC).", "rev-vdW-DF2 single point on a slab in our DFT code, with a search for lower electronic states, 3 runs (64 to 78 atoms): 16 to 374 s each on 16 vCPUs (AMD EPYC).", "r²SCAN+rVV10 single point on a slab in our DFT code, with a search for lower electronic states, 2 runs (64 to 78 atoms): 130 to 138 s each on 16 vCPUs (AMD EPYC).", "optB88-vdW single point on a slab in our DFT code, with a search for lower electronic states, 2 runs (64 to 78 atoms): 32 to 61 s each on 16 vCPUs (AMD EPYC).", "RPBE single point on a slab in our DFT code, with a search for lower electronic states, 2 runs (64 to 78 atoms): 24 to 45 s each on 16 vCPUs (AMD EPYC).", "searches for saddles and their ends with a learned potential, and not DFT (78 atoms): 15 s on one shared H100.", "rev-vdW-DF2 force constants of an adsorbate by finite differences in our DFT code, 3 runs (78 atoms): 393 to 607 s each on 16 vCPUs (AMD EPYC)."]}